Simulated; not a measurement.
{"formula": "YCoSn2", "space_group": "Cmcm", "property": "plasma frequency and Fermi velocity", "method": {"name": "r²SCAN", "program": "The DFT code and BoltzTraP2 26.3.1", "known_error": "In our tests on 28 metals, its plasma frequencies missed the measured ones by 13% in the median and were mostly too high, most of all in the magnets Fe and FeSn, at 1.7 and 2.6 times the measured."}, "notes": ["BoltzTraP2 interpolated the bands from 969 irreducible k-points. The sums over the Fermi surface are at 300 K, without spin–orbit coupling, averaged over magnetic domains. The plasma frequency is Drude's, unscreened. All electrons are taken to have one mean free path λ, which isn't calculated. Correlations that make electrons heavier are left out.", "These are the figures of the magnetic order that is given, and can change much with that order.", "The remaining notes are on the crystal's structure and ground state.", "r²SCAN puts the magnetic metals Cr, Fe and Co too low in energy beside many of their compounds, so one that has been made can seem unstable, most of all where that element is among its competing phases.", "r²SCAN can give a metal moments that are too large, or that the real one lacks, and can choose the wrong order."], "caution": "The crystal's structure or ground state is in some doubt; see the notes after the results.", "structure": {"cell": {"a": 4.221, "b": 10.814, "c": 7.262}, "sites": [["Y", "4c", 0, 0.0683, 0.25], ["Co", "4c", 0, 0.7932, 0.25], ["Sn", "8f", 0, 0.356, 0.047]], "relaxed_in": "r²SCAN", "starting_structure": "a calculated one from the Alexandria database"}, "values": {"plasma_frequency_eV": 2.92, "rms_fermi_velocity_1e5_m_per_s": 4.07, "resistivity_times_mean_free_path_1e-16_ohm_m2": 25.8, "lowest_plasma_frequency_eV": 2.3, "highest_plasma_frequency_eV": 3.47, "resistivity_times_mean_free_path_along_best_axis_1e-16_ohm_m2": 20.5, "resistivity_times_mean_free_path_along_worst_axis_1e-16_ohm_m2": 33.5}, "ground_state": {"method": "r²SCAN", "program": "dft", "energy_above_hull_meV_per_atom": 77, "magnetic_order": "antiferromagnetic"}, "notes_on_the_results": {"notes": ["The plasma frequency is 3.47 eV along b, 2.86 along a and 2.30 along c, with a root mean square of 2.92. On their own k-mesh, these sums have 0.41 states per eV and atom at the Fermi level.", "The resistivity times λ is 20.5 × 10⁻¹⁶ Ω m² along b, 26.6 along a and 33.5 along c, with a harmonic mean of 25.8.", "The remaining notes are on the crystal's structure and ground state.", "Learned potentials relaxed some other structures of this formula and put them higher, and DFT didn't calculate them, so one may still be lower."]}, "run_times": {"this_property": ["r²SCAN single point with band energies, 6 runs (16 atoms, 288 k-points, spin-polarised): from 79 s (bands at 122 k-points) to 2.5 min (bands at 320 k-points) on 16 vCPUs, summing to 13 min.", "BoltzTraP2, band interpolation and Boltzmann transport, 3 runs (16 atoms, 12 bands): from 5 s (122 irreducible k-points) to 9 s (969 irreducible k-points) on 4 vCPUs (AMD EPYC), summing to 21 s.", "Together these used 3.4 vCPU-hours."]}}